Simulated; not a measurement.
{"formula": "CsSmCdSe3", "space_group": "Cmcm", "property": "dielectric response", "method": {"name": "r²SCAN perturbation theory for the field, and r²SCAN+rVV10 finite displacements for the vibrations, at 0 K", "program": "our DFT code", "known_error": "In our tests against measurements, in r²SCAN, electronic permittivities of main-group and closed-shell compounds were typically 4% too high (65 crystals), and static ones under 20 were 4% off (85, mostly measured at room temperature), but no tested crystal had 4f in the core without being an oxide."}, "notes": ["The indices and the reflectance, at normal incidence, hold well below the gap and above the vibrations, and the polarisability is by Clausius and Mossotti's relation. A single permittivity is a mean over directions, and the single index and the reflectance follow from the mean electronic permittivity. The principal indices are listed lowest first, and the birefringence is their spread.", "Tensors have x along a and y in the plane of a and b, and a Born tensor is that of the atom at its site's listed position, with a row for each direction of the field. An element's sites are numbered in the structure's order.", "The listed frequencies are harmonic, at Γ and transverse, with each degenerate set given once. Stability away from Γ wasn't calculated.", "The remaining notes are on the crystal's structure and ground state.", "Sm is calculated as trivalent, with its 4f electrons held in the core, so their moment and levels are left out. Its PAW file is pslibrary's, regenerated with an added f projector that was set by agreement with VASP.", "Sm's empty 4f level may really lie below the conduction band, and narrow the gap.", "The gap in r²SCAN+rVV10 is usually too narrow, unless a real 4f level lies inside it."], "structure": {"cell": {"a": 4.306, "b": 15.795, "c": 11.225}, "sites": [["Cs", "4c", 0, 0.2572, 0.25], ["Sm", "4a", 0, 0, 0], ["Cd", "4c", 0, 0.5419, 0.25], ["Se", "4c", 0, 0.9399, 0.25], ["Se", "8f", 0, 0.3771, 0.5483]], "relaxed_in": "r²SCAN+rVV10", "starting_structure": "a measured one from the Crystallography Open Database"}, "values": {"static_permittivity": 11.5, "electronic_permittivity": 5.16, "ionic_permittivity": 6.29, "refractive_index": 2.27, "principal_refractive_indices": [2.051, 2.369, 2.379], "birefringence": 0.327, "reflectance_below_the_gap": 0.151, "electronic_polarisability_Å3_per_formula_unit": 26.5, "static_permittivity_tensor": [[13.8, 0, 0], [0, 6.94, 0], [0, 0, 13.6]], "electronic_permittivity_tensor": [[5.61, 0, 0], [0, 4.21, 0], [0, 0, 5.66]], "born_charges_e": [{"site": "Cs", "mean": 1.41, "tensor": [[1.11, 0, 0], [0, 1.83, 0], [0, 0, 1.29]]}, {"site": "Sm", "mean": 3.66, "tensor": [[4.71, 0, 0], [0, 1.85, 0.3], [0, 0.38, 4.44]]}, {"site": "Cd", "mean": 1.59, "tensor": [[1.9, 0, 0], [0, 0.9, 0], [0, 0, 1.96]]}, {"site": "Se1", "mean": -2.27, "tensor": [[-2.27, 0, 0], [0, -1.24, 0], [0, 0, -3.3]]}, {"site": "Se2", "mean": -2.19, "tensor": [[-2.72, 0, 0], [0, -1.67, 0.08], [0, 0.21, -2.19]]}], "infrared_active_frequencies_cm-1": [35, 54, 54, 63, 72, 77, 91, 106, 115, 130, 147, 159, 162, 162, 197, 207], "permittivity_that_each_adds": [0.03, 0.42, 0.06, 0.14, 0.0, 0.48, 0.33, 0.0, 2.46, 1.65, 0.15, 0.06, 0.21, 0.11, 0.12, 0.06], "other_optical_frequencies_cm-1": [42, 44, 48, 51, 66, 73, 75, 114, 117, 119, 133, 143, 160, 161, 170, 180, 206], "highest_polar_longitudinal_frequency_cm-1": 216}, "ground_state": {"method": "r²SCAN+rVV10", "program": "our DFT code", "energy_above_hull_meV_per_atom": 0, "magnetic_order_without_4f_moments": "none"}, "notes_on_the_results": {"notes": ["Of the 6.29 that the ions add to the mean permittivity, 2.46 comes from the vibration at 115 cm⁻¹ (kinetic energy 54% Se and 45% Sm) and 1.65 from that at 130 cm⁻¹ (53% Se, 36% Sm and 11% Cd). The lowest vibration that adds 0.1 or more is at 54 cm⁻¹ (40% Cs, 31% Se and 26% Sm), and adds 0.42. The polar vibrations' mean frequency, weighted by what each adds and taken over inverse squares, is 99 cm⁻¹.", "The lowest optical vibration's kinetic energy is 38% Cs, 31% Sm and 28% Se, and the highest one's 53% Se and 39% Cd.", "The structure's symmetry forbids piezoelectricity."]}, "run_times": {"this_property": ["Our DFT code, r²SCAN+rVV10 finite-difference Γ-point phonons with their ground state (12 atoms, 40 k-points): 6.3 min on 16 vCPUs (AMD EPYC).", "Our DFT code, r²SCAN DFPT permittivity and Born charges with their ground state (12 atoms, 40 k-points, 80-point k-mesh for the field's response in a reduced basis): 2.4 min on 16 vCPUs (AMD EPYC).", "Together these used 2.3 vCPU-hours."]}}